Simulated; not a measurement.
{"formula": "Ti4CoSn", "space_group": "P4/mcc", "property": "magnetic moments under pressure", "method": {"name": "r²SCAN, from cells of slightly less and more volume with the shape and atoms relaxed, at 0 K", "program": "dft", "known_error": "In our tests of r²SCAN on three strongly magnetic metals, the net moment's fall with pressure was within 12% of the measured one in two of them, but three times too small in YFe₂, and in 29 crystals whose d ln m/d ln V was 1 or more, another meta-GGA found no magnetic order in half, and typically differed by a factor of two in the rest."}, "notes": ["The values leave out spin–orbit coupling.", "The remaining notes are on the crystal's structure and ground state.", "r²SCAN puts the magnetic metals Cr, Fe and Co too low in energy beside many of their compounds, so one that has been made can seem unstable, most of all where that element is among its competing phases."], "caution": "Some of these results are doubtful; see the notes after them.", "structure": {"cell": {"a": 6.202, "c": 5.34}, "sites": [["Ti", "8m", 0.1325, 0.3178, 0], ["Co", "2a", 0, 0, 0.25], ["Sn", "2c", 0.5, 0.5, 0.25]], "relaxed_in": "r²SCAN", "starting_structure": "a guess, made by putting other elements into a structure that a learned potential had relaxed, and scaling its cell"}, "values": {"log_moment_slope_with_log_volume": 2.8, "hydrostatic_bulk_modulus_GPa": 122}, "ground_state": {"method": "r²SCAN", "program": "dft", "energy_above_hull_meV_per_atom": 215, "magnetic_order": "antiferromagnetic", "kind_of_order_is_decided_in_this_method": false}, "notes_on_the_results": {"notes": ["With 2% less and more volume (steps of 0.02 in ln V), and the shape and atoms relaxed, in the same magnetic order, the pressure changes by +2.55 and −2.34 GPa, which is a bulk modulus of 122 GPa. Each 1% of volume changes a by 0.35% and c by 0.30%.", "The integral of the spin density's size, which is 0.38 μB per atom, changes by −5.32% when squeezed and by +5.89% when stretched, so d ln m/d ln V is 2.80.", "Its elastic constants didn't settle whether the structure is mechanically stable, and these results are for it with its symmetry kept.", "The remaining notes are on the crystal's structure and ground state.", "The magnetic order is undecided, since the lowest states are too close to rank with confidence. DFT often gives a metal weak moments that the real one lacks, so this one's may not be real."]}, "run_times": {"this_property": ["r²SCAN relaxation in a fixed cell, 5 runs (12 atoms, 432 k-points, spin-polarised): from 22 s (1 step) to 1.9 min (4 steps) on 16 vCPUs, summing to 4.8 min."]}}